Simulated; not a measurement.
{"formula": "Nb2Ru3Si2", "space_group": "R3m", "property": "Mössbauer parameters", "of": {"nucleus": "99Ru"}, "method": {"name": "r²SCAN", "program": "dft", "known_error": "In our tests its isomer shifts missed 11 measured ones by 0.06 mm/s on average, of a range of 1.9."}, "notes": ["The parameters are for atoms at rest. Velocities are for the γ ray of 89.4 keV. The coupling is eQVzz, for the excited level's tabulated quadrupole moment Q of +231 mb (Stone, IAEA, INDC(NDS)-0833, 2021). A site's number counts its element's sites in the structure's order.", "The isomer shift is against Ru metal, from the density at the nucleus by a straight line that is fitted to the measured shifts of 11 sites. Four of those are complex ions, which we calculated in salts of our own choice. We haven't compared this nucleus's calculated couplings with measured ones.", "The remaining notes are on the crystal's structure and ground state.", "In an intermetallic compound, boride, carbide or silicide of a transition metal, the gap in r²SCAN can be too wide as well as too narrow."], "structure": {"cell": {"a": 4.24, "c": 20.675}, "sites": [["Nb", "3a", 0, 0, 0], ["Nb", "3a", 0, 0, 0.4889], ["Ru", "3a", 0, 0, 0.1217], ["Ru", "3a", 0, 0, 0.6185], ["Ru", "3a", 0, 0, 0.871], ["Si", "3a", 0, 0, 0.2504], ["Si", "3a", 0, 0, 0.7412]], "relaxed_in": "r²SCAN", "starting_structure": "a calculated one from the Open Quantum Materials Database"}, "values": {"sites": {"Ru1": {"isomer_shift_mm_per_s": -0.14, "quadrupole_coupling_mm_per_s": 0.19, "Vzz_1e21_V_per_m2": 2.47, "asymmetry": 0, "Vzz_axis": "along c (along its bonds to Nb and Si)"}, "Ru2": {"isomer_shift_mm_per_s": -0.16, "quadrupole_coupling_mm_per_s": -0.03, "Vzz_1e21_V_per_m2": -0.4, "asymmetry": 0, "Vzz_axis": "along c (along its bonds to Nb and Si)"}, "Ru3": {"isomer_shift_mm_per_s": -0.39, "quadrupole_coupling_mm_per_s": -0.12, "Vzz_1e21_V_per_m2": -1.55, "asymmetry": 0, "Vzz_axis": "along c (along its bonds to Nb and Si)"}}, "mean_isomer_shift_mm_per_s": -0.23}, "ground_state": {"method": "r²SCAN", "program": "dft", "energy_above_hull_meV_per_atom": 45, "magnetic_order": "none"}, "notes_on_the_results": {"notes": ["By Löwdin's projections, Ru1's d orbitals hold 7.42 electrons, and dxy + dx²−y² − (dxz + dyz)/2 − dz² is +0.05, with z along the axis of Vzz; Ru2's d orbitals hold 7.43 electrons, and dxy + dx²−y² − (dxz + dyz)/2 − dz² is +0.01, with z along the axis of Vzz; Ru3's d orbitals hold 7.43 electrons, and dxy + dx²−y² − (dxz + dyz)/2 − dz² is −0.06, with z along the axis of Vzz. These counts move charge from anions to cations, so they compare only between sites with like neighbours, and to about 0.03 electron. A positive imbalance makes Vzz more positive, but uneven p orbitals, which aren't counted, often outweigh it."]}, "run_times": {"this_property": ["r²SCAN single point with electric field gradients (7 atoms, 392 k-points): 11 s on 4 vCPUs (AMD EPYC).", "r²SCAN single point (7 atoms, 392 k-points): 14 s on 4 vCPUs (AMD EPYC).", "Together these used 1.7 vCPU-minutes."]}}